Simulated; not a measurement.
{"formula": "La2MgIr3Sb4", "space_group": "P-4m2", "property": "Bader charges", "method": {"name": "r²SCAN, with Bader's analysis of the density", "program": "our DFT code", "known_error": "In our tests on over 100 crystals, our DFT code's and VASP's mean charges of an element differed by 0.01 e in the median, and by about 0.3 e at most, in perchlorates, where our DFT code's match a calculation with all the electrons."}, "notes": ["Sites are numbered by element in the order of the structure's list, and are given only where an element's atoms differ by 0.05 e or more.", "A Bader charge is not an oxidation state: in a salt it's usually smaller, and in an alloy it also counts how the atoms share the space.", "Our own script averages the atoms' charges, and gives any maximum of the density on a bond between two like atoms of a non-metal or metalloid to those atoms.", "Electrons between the atoms, as in an electride, count as an atom's unless the density has a maximum there.", "The values leave out spin–orbit coupling."], "structure": {"cell": {"a": 4.563, "c": 10.902}, "sites": [["La", "2g", 0, 0.5, 0.2569], ["Mg", "1a", 0, 0, 0], ["Ir", "1b", 0.5, 0.5, 0], ["Ir", "2g", 0, 0.5, 0.6174], ["Sb", "1c", 0.5, 0.5, 0.5], ["Sb", "1d", 0, 0, 0.5], ["Sb", "2g", 0, 0.5, 0.8579]], "relaxed_in": "r²SCAN", "starting_structure": "a calculated one from the Alexandria database"}, "values": {"mean_charges_e": {"La": 1.59, "Mg": 1.58, "Ir": -1.34, "Sb": -0.18}, "charges_of_unlike_sites_e": {"Sb1": 0.39, "Sb2": 0.38, "Sb3": -0.75}, "mean_basin_volumes_Å3": {"La": 22.9, "Mg": 6.2, "Ir": 25.6, "Sb": 24.6}}, "ground_state": {"method": "r²SCAN", "program": "our DFT code", "energy_above_hull_meV_per_atom": 71, "magnetic_order": "none"}, "run_times": {"this_property": ["Our DFT code, r²SCAN single point with Bader charges (10 atoms, 384 k-points): 34 s on 4 vCPUs (AMD EPYC)."]}}